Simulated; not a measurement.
{"formula": "K2TlGdI6", "space_group": "C2", "property": "electric field gradients and quadrupole couplings", "method": {"name": "r²SCAN+rVV10", "program": "dft", "known_error": "In our tests on 74 crystals, none a known magnet or with a U, 83 quadrupole couplings lay typically 10% from the measured ones, but small ones can be far off, and in four salts with nearly degenerate d orbitals Fe's Mössbauer splittings were mostly 1.6 to 3 times too large."}, "notes": ["The gradients are for atoms at rest. Vzz is the tensor's principal value of largest size. A coupling is the size of eQVzz/h, for the isotope's tabulated quadrupole moment Q (Stone, IAEA, INDC(NDS)-0833, 2021). A site's number counts its element's sites in the structure's order.", "Spin–orbit coupling is left out, which can move the gradients at and beside Tl, Gd and I. In our tests it moved some heavy elements' by next to nothing, and Bi's in Bi₂Se₃ by over half.", "The gradient at Gd is less sure than the known error says: in our tests on three metals, Gd's was 0.4 to 1.6 times the measured one.", "We haven't compared a gradient at Tl with measurement, so the known error doesn't cover it.", "The gradients are those of the magnetic state, whose order, uneven filling of the orbitals or slight distortion can give a site a gradient or an asymmetry that the structure's symmetry forbids. Where it makes a site's atoms differ, the largest is given. An NQR line leaves out the hyperfine field of that order, which would split it.", "The remaining notes are on the crystal's structure and ground state.", "Without spin–orbit coupling, the gap in r²SCAN+rVV10 of a halide of Tl or Pb is typically about 10% too narrow.", "With spin–orbit coupling a gap in r²SCAN+rVV10 is usually too narrow, so it needn't be nearer the real one than the gap without.", "r²SCAN+rVV10 can choose the wrong magnetic order, or give one to a crystal that really has none."], "caution": "The crystal's structure or ground state is in some doubt; see the notes after the results.", "structure": {"cell": {"a": 8.471, "b": 14.512, "c": 8.024, "beta": 111.75}, "sites": [["K", "2a", 0, 0, 0], ["K", "2a", 0, 0.3334, 0], ["Tl", "2b", 0, 0.8435, 0.5], ["Gd", "2a", 0, 0.665, 0], ["I", "4c", 0.2112, 0.6651, 0.7604], ["I", "4c", 0.2363, 0.813, 0.2398], ["I", "4c", 0.2326, 0.5185, 0.2441]], "relaxed_in": "r²SCAN+rVV10", "starting_structure": "a calculated one, made by putting other elements into a structure from the Materials Project or the Crystallography Open Database and relaxing it with the learned potential PET-OMat"}, "values": {"sites": {"K1": {"Vzz_1e21_V_per_m2": 0.5, "asymmetry": 0.15, "isotope": "39K", "quadrupole_coupling_size_MHz": 0.736, "highest_NQR_line_MHz": 0.369}, "K2": {"Vzz_1e21_V_per_m2": 0.49, "asymmetry": 0.58, "isotope": "39K", "quadrupole_coupling_size_MHz": 0.721, "highest_NQR_line_MHz": 0.38}, "Tl": {"Vzz_1e21_V_per_m2": 3.57, "asymmetry": 0.53}, "Gd": {"Vzz_1e21_V_per_m2": 0.94, "asymmetry": 0.39, "isotope": "155Gd", "quadrupole_coupling_size_MHz": 28.8, "highest_NQR_line_MHz": 14.7}, "I1": {"Vzz_1e21_V_per_m2": -11.5, "asymmetry": 0.32, "Vzz_axis": "at 87° to its shortest bond (to Gd)", "isotope": "127I", "quadrupole_coupling_size_MHz": 192, "highest_NQR_line_MHz": 56.5}, "I2": {"Vzz_1e21_V_per_m2": -10.1, "asymmetry": 0.59, "Vzz_axis": "at 90° to its shortest bond (to Gd)", "isotope": "127I", "quadrupole_coupling_size_MHz": 168, "highest_NQR_line_MHz": 47.6}, "I3": {"Vzz_1e21_V_per_m2": 17.0, "asymmetry": 0.05, "Vzz_axis": "towards a neighbouring Gd", "isotope": "127I", "quadrupole_coupling_size_MHz": 283, "highest_NQR_line_MHz": 84.9}}}, "ground_state": {"method": "r²SCAN+rVV10", "program": "dft", "energy_above_hull_meV_per_atom": 43, "magnetic_order": "ferromagnetic", "kind_of_order_is_decided_in_this_method": false}, "notes_on_the_results": {"notes": ["By Löwdin's projections, I1's p orbital along the axis of Vzz holds 1.88 electrons, and the two across it 1.78 each on average; I2's p orbital along the axis of Vzz holds 1.88 electrons, and the two across it 1.78 each on average; I3's p orbital along the axis of Vzz holds 1.70 electrons, and the two across it 1.88 each on average. These counts move charge from anions to cations, so they compare only between sites with like neighbours, and to about 0.03 electron. In our tests an imbalance of under 0.2 electron followed the gradient poorly.", "The remaining notes are on the crystal's structure and ground state.", "The magnetic order is undecided, since the lowest states are too close to rank with confidence. The spins lie 8.0 Å or more apart and hardly couple, so they would be paramagnetic at all but the lowest temperatures."]}, "run_times": {"this_property": ["r²SCAN+rVV10 single point with electric field gradients (10 atoms, 96 k-points, spin-polarised): 65 s on 16 vCPUs (AMD EPYC).", "r²SCAN+rVV10 single point (10 atoms, 96 k-points, spin-polarised): 57 s on 16 vCPUs (AMD EPYC).", "Together these used 33 vCPU-minutes."]}}